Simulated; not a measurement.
{"formula": "Mg2ZrO4", "space_group": "C2/m", "property": "Seebeck coefficient against doping and temperature", "of": {"carriers": "electrons"}, "method": {"name": "Boltzmann equation at a constant relaxation time, on HSE06's bands with spin–orbit coupling, as our own script fitted them to its levels and r²SCAN's", "program": "The DFT code and BoltzTraP2 26.3.1", "known_error": "In our only tests with gaps over 1 eV in r²SCAN, on three oxides and TiCoSb, whose gaps reach 2.2 eV, it fell short of all 14 measured coefficients, typically by a third."}, "notes": ["BoltzTraP2 interpolated the bands from 360 k-points that symmetry leaves distinct, and misses further points near the edges by about 1 meV.", "Each mass is that of one parabolic band with as many electrons and the same conductivity or Seebeck coefficient.", "The values without an axis are for grains of all orientations side by side. In so low a symmetry the axes are the conductivity's principal ones, which are found anew at each doping and temperature.", "While one sign of carrier conducts, the coefficient depends on how the relaxation time changes with energy, and not on its length. The second set of values has scattering in proportion to the density of states, which in doped crystals missed measurements by more, nearly always falling short, and sometimes had the wrong sign.", "Doping only moves the Fermi level in the static crystal's bands, which is crude at 10²¹ per cm³. Phonon drag and polarons are left out, and whether the crystal can be so doped or so heated isn't calculated.", "The remaining notes are on the crystal's structure and ground state.", "The gap in r²SCAN is typically 20 to 30% too narrow, by our tests."], "structure": {"cell": {"a": 10.951, "b": 3.334, "c": 5.15, "beta": 106.15}, "sites": [["Mg", "4i", 0.3546, 0, 0.4812], ["Zr", "2a", 0, 0, 0], ["O", "4i", 0.1634, 0, 0.3231], ["O", "4i", 0.4485, 0, 0.2081]], "relaxed_in": "r²SCAN", "starting_structure": "a calculated one from the Alexandria database"}, "values": {"net_doping_per_cm3": [1e+18, 1e+19, 1e+20, 1e+21], "seebeck_coefficient_microvolt_per_K": {"300 K": [-478, -284, -119, -49], "600 K": [-587, -391, -208, -91], "900 K": [-662, -465, -275, -126]}, "seebeck_coefficient_with_scattering_by_density_of_states_microvolt_per_K": {"300 K": [-416, -224, -66, 6], "600 K": [-509, -312, -129, -15], "900 K": [-570, -373, -183, -43]}, "seebeck_coefficient_by_axis_microvolt_per_K": {"best conducting": {"300 K": [-485, -291, -126, -60], "600 K": [-604, -407, -225, -108], "900 K": [-684, -486, -296, -143]}, "second": {"300 K": [-471, -277, -109, -18], "600 K": [-564, -366, -180, -38], "900 K": [-618, -421, -228, -64]}, "third": {"300 K": [-466, -271, -103, -17], "600 K": [-558, -361, -175, -37], "900 K": [-615, -417, -225, -61]}}, "conductivity_over_relaxation_time_1e18_per_ohm_m_s": {"300 K": [0.034, 0.33, 3.1, 20], "600 K": [0.029, 0.29, 2.7, 19], "900 K": [0.024, 0.24, 2.3, 18]}, "conductivity_over_relaxation_time_by_axis_1e18_per_ohm_m_s": {"best conducting": {"300 K": [0.057, 0.57, 5.5, 46], "600 K": [0.053, 0.53, 5.2, 44], "900 K": [0.049, 0.48, 4.8, 42]}, "second": {"300 K": [0.029, 0.28, 2.5, 10], "600 K": [0.022, 0.22, 1.9, 9.0], "900 K": [0.016, 0.16, 1.4, 7.6]}, "third": {"300 K": [0.015, 0.15, 1.3, 4.9], "600 K": [0.011, 0.11, 0.97, 4.3], "900 K": [0.0078, 0.078, 0.71, 3.6]}}, "fermi_level_above_the_conduction_band_bottom_eV": {"300 K": [-0.08, -0.02, 0.08, 0.27], "600 K": [-0.22, -0.1, 0.04, 0.25], "900 K": [-0.39, -0.21, -0.02, 0.22]}, "conductivity_mass_in_electron_masses": {"300 K": [0.83, 0.84, 0.92, 1.4], "600 K": [0.98, 0.99, 1.0, 1.5], "900 K": [1.2, 1.2, 1.2, 1.6]}, "seebeck_mass_in_electron_masses": {"300 K": [0.89, 0.89, 0.96, 1.7], "600 K": [1.0, 1.0, 1.1, 1.6], "900 K": [1.2, 1.2, 1.3, 1.6]}, "highest_power_factor_over_relaxation_time_1e10_W_per_m_K2_s": {"300 K": 4.9, "600 K": 16, "900 K": 28}, "doping_at_that_power_factor_per_cm3": {"300 K": 1e+21, "600 K": 1e+21, "900 K": 1e+21}, "seebeck_coefficient_at_that_power_factor_microvolt_per_K": {"300 K": -49, "600 K": -91, "900 K": -128}, "with_a_coefficient_of_at_least_100_microvolt_per_K": {"highest_power_factor_over_relaxation_time_1e10_W_per_m_K2_s": {"300 K": 4.3, "600 K": 16}, "doping_at_that_power_factor_per_cm3": {"300 K": 1e+20, "600 K": 8e+20}, "seebeck_coefficient_at_that_power_factor_microvolt_per_K": {"300 K": -121, "600 K": -101}}, "gap_of_these_bands_eV": 5.56}, "ground_state": {"method": "r²SCAN", "program": "dft", "energy_above_hull_meV_per_atom": 97, "magnetic_order": "none"}, "notes_on_the_results": {"notes": ["The bands are r²SCAN's, corrected by a fit to HSE06's own levels at 73 k-points. Near the edges the fit misses a point that is left out of it by about 1 meV, on average.", "The bands have a gap of 5.56 eV, against a gap of 4.48 eV in r²SCAN with spin–orbit coupling.", "Within 0.3 eV of their bottom, the conduction bands have minima at Γ (one valley).", "The highest power factor is sought among the dopings of 10¹⁷ to 10²¹ per cm³ that give the coefficient the carriers' own sign, and leave the Fermi level within 0.5 eV of the gap. At 300 and 600 K it is still rising at one of those limits. At 300 and 600 K its coefficient is under 100 μV/K in size, so the carriers' own conduction of heat would leave a poor thermoelectric."]}, "run_times": {"this_property": ["r²SCAN+SOC single point with band energies, 5 runs (7 atoms, 120 k-points): from 6 s (bands at 25 k-points) to 15 s (bands at 217 k-points) on 16 vCPUs (AMD EPYC), summing to 45 s.", "r²SCAN+SOC single point with band energies (7 atoms, 120 k-points, bands at 13 k-points): 10 s on 4 vCPUs (AMD EPYC).", "Gaussian-process model of a hybrid's correction to the bands, 3 runs: 2 s each on 4 vCPUs (AMD EPYC), summing to 6 s.", "HSE06+SOC single point with band energies, 2 runs (7 atoms, 72 k-points, light settings): 30 s (bands at 20 k-points) and 33 s (bands at 28 k-points) on 16 vCPUs (AMD EPYC).", "BoltzTraP2, band interpolation and Boltzmann transport (7 atoms, 7 bands, 360 irreducible k-points): 8 s on 4 vCPUs (AMD EPYC).", "BoltzTraP2, band interpolation and search for valleys (7 atoms, 7 bands, 360 irreducible k-points): 5 s on 4 vCPUs (AMD EPYC).", "Together these used 31 vCPU-minutes."]}}